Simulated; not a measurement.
{"formula": "Cu2O3", "space_group": "Cmmm", "property": "magnetic ordering temperature, exchange couplings and magnons", "method": {"name": "r²SCAN linear response, with a classical Monte Carlo", "program": "The DFT code and UppASD 6.0.2"}, "notes": ["These values belong to the calculated collinear order, which may well not be the real one, and another order would have others.", "The spins are turned slightly, with all the electrons free to relax, and the energy is mapped on E = −Σ J e·e over pairs of unit vectors, so a positive J favours parallel spins.", "The model leaves out anisotropy, which can hold a collinear order against a small gain.", "The Curie–Weiss temperature is much rougher than an ordering temperature, and can have the wrong sign where couplings compete.", "A coupling's neighbours are the number of such pairs that an atom of its first site has, on average.", "An element's sites are numbered as they come in the structure.", "The remaining notes are on the crystal's structure and ground state.", "Without a U, r²SCAN can turn an insulating oxide or halide with moments into a metal.", "r²SCAN can give a metal moments that are too large, or that the real one lacks, and can choose the wrong order."], "caution": "Some of these results are doubtful; see the notes after them.", "structure": {"cell": {"a": 7.301, "b": 9.438, "c": 2.867}, "sites": [["Cu", "2a", 0, 0, 0], ["Cu", "2b", 0.5, 0, 0], ["Cu", "4f", 0.25, 0.25, 0.5], ["O", "4j", 0, 0.1301, 0.5], ["O", "8p", 0.1804, 0.3686, 0]], "relaxed_in": "r²SCAN", "starting_structure": "a calculated one from the Alexandria database"}, "values": {"curie_temperature_K": null, "mean_field_temperature_K": null, "curie_weiss_temperature_K": 281, "model_keeps_the_order": false, "magnon_bandwidth_meV": null, "mean_spins_with_what_they_induce_μB": {"Cu3": 1.43}, "chief_couplings": [{"pair": "Cu3–Cu3", "distance_Å": 2.87, "neighbours": 2, "J_meV": 6.1}, {"pair": "Cu3–Cu3", "distance_Å": 3.65, "neighbours": 2, "J_meV": 19.2}, {"pair": "Cu3–Cu3", "distance_Å": 4.64, "neighbours": 4, "J_meV": 2.2}, {"pair": "Cu3–Cu3", "distance_Å": 4.72, "neighbours": 2, "J_meV": 4.7}, {"pair": "Cu3–Cu3", "distance_Å": 5.73, "neighbours": 2, "J_meV": 8.8}, {"pair": "Cu3–Cu3", "distance_Å": 5.97, "neighbours": 2, "J_meV": -3.0}, {"pair": "Cu3–Cu3", "distance_Å": 5.97, "neighbours": 2, "J_meV": 0.3}, {"pair": "Cu3–Cu3", "distance_Å": 6.62, "neighbours": 4, "J_meV": 2.3}, {"pair": "Cu3–Cu3", "distance_Å": 6.62, "neighbours": 4, "J_meV": -0.4}]}, "ground_state": {"method": "r²SCAN", "program": "dft", "energy_above_hull_meV_per_atom": 79, "magnetic_order": "ferromagnetic", "kind_of_order_is_decided_in_this_method": false}, "notes_on_the_results": {"notes": ["An oxide or a halide without a gap is often a false metal, whose couplings can be far from the real crystal's.", "In this calculation it is a metal. The moments on O1 (0.26 μB) and O2 (0.22 μB) count as induced, and not as spins. Induced moments are by Hirshfeld's partitioning.", "All of one atom's couplings add up to: Cu3 +72.5 meV. The model fades them out between 12 and 24 Å, and each sum is of the faded ones, though the chief couplings are given whole. Couplings that aren't listed change these sums markedly.", "Cooled in UppASD, the model ends in a spiral with a period of about 26 Å, 0.22 meV per spin below this order. That gain is 0.6% of the cooled state's energy. In that state the Cu3–Cu3 pairs at 4.72 Å that are parallel in this order have a mean cosine of +0.42, and the Cu3–Cu3 pairs at 6.62 Å that are parallel in this order have a mean cosine of +0.42.", "In a classical Monte Carlo (UppASD) the cooled state orders at 166 K, against 282 K in mean field. Since that state isn't the collinear order that was calculated, neither of its temperatures is given as a value. Couplings from small turns may not hold so far from the calculated order, so they suggest only that turning some spins would lower it.", "The response is on a k-mesh of 1,377 points, with a smearing of 0.1 eV.", "A metal's distant couplings converge slowly. In our test on 142 metals of up to 16 atoms, by the force theorem, a k-mesh 1.5 times as fine, with the couplings faded out by 36 Å, changed the mean-field temperature by a median 1%. It changed those stiffnesses and magnon speeds that we would give as values by a median 3%, and one in ten by over 14%, and it reversed the order's stability against small turns in 9 of the metals.", "The remaining notes are on the crystal's structure and ground state.", "Another structure of this formula, one from the Materials Project in space group Fdd2, lies 6 meV per atom below the crystal.", "The magnetic order is undecided, since the lowest states are too close to rank with confidence."]}, "run_times": {"this_property": ["r²SCAN single point (10 atoms, 150 k-points, spin-polarised, light settings): 11 s on 4 vCPUs (Intel Xeon).", "r²SCAN single point with exchange couplings (10 atoms, 1,377 k-points, spin-polarised): 8.8 min on 8 vCPUs (Intel Xeon).", "UppASD, classical Heisenberg Monte Carlo temperature scan with the model's ground state (2 spins and 1,170 couplings per cell, supercells of some thousands of spins): 18 min on 2 vCPUs (AMD EPYC).", "Together these used 1.8 vCPU-hours."]}}